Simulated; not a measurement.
{"fragment": "chain-C6", "formula": "C6", "abbreviations": {"chain-C6": "a chain of bare carbon atoms, C6"}, "face": "Ru(10-15)", "about": "Part of a survey of atoms and small clusters of C, B, Si and P, some with N or O, which a precursor or co-reactant might leave in the thermal atomic layer deposition of Ru on itself. The slab was cut from the crystal at rev-vdW-DF2's lattice (a = 2.711, c = 4.276 Å), and is 7.2 Å thick, with its lowest 50% of atoms held. It has narrow (0001) terraces, between steps of both close-packed sorts. In rev-vdW-DF2's tests of this slab with Cl, CO and an adatom, a finer k-mesh than the energies' moved an energy of adsorption by up to 0.01 eV (0.6%), a wider cell (where the site was the same) by 0.01 eV (0.6%), and more held layers by 0.13 eV (7.0%), where the percentages are of those energies' mean size.", "method": "Plane-wave PAW DFT. rev-vdW-DF2 made the structures and vibrations, from starts that learned potentials proposed, and r²SCAN+rVV10, optB88-vdW and RPBE are single points on those structures. optB88-vdW is close kin to rev-vdW-DF2, so their agreement shows little, and RPBE has no dispersion, so it binds large fragments too weakly. A star marks what is adsorbed. Each fragment is alone in its cell on a clean face, where a film that grows is crowded and rough. Energies are electronic, with no zero-point energy unless they say so. The slab is Ru80, with its lowest 40 atoms held, in a cell of 1.35 nm² by 20 Å, with a dipole correction. Its k-mesh is 2×2 shifted for structures and 3×3 for energies, which are extrapolated from a Gaussian smearing of 0.2 eV. Each energy had a search for lower electronic states. rev-vdW-DF2's also tested for a magnet, and the other methods have spin only where it found one. Free molecules and solids were relaxed in rev-vdW-DF2 too, in cells and meshes of their own, and each method has one cutoff for them and the slab. Atoms count as bonded within 1.22 times the sum of their covalent radii plus 0.1 Å, and hollows of different stacking aren't told apart. Wavenumbers are with the slab held still, so by the reduced mass the stretch of a bond to one of its atoms is too low, by up to about half where that atom is much the lighter.", "search": "The learned potential PET-MAD relaxed 112 starts, which were made by docking it at random sites. It then tried 96 changes to the lowest. Another learned potential relaxed 144 more starts. DFT relaxed 5 of the proposed structures.", "known_errors": ["Against 9 binding energies of H, O and small molecules on Ru, Rh and Ir, derived from measurements, the mean absolute error was 0.33 eV (29% of the mean size) in rev-vdW-DF2, 0.49 (43%) in r²SCAN+rVV10, 0.33 (29%) in optB88-vdW and 0.29 (25%) in RPBE. In rev-vdW-DF2, all of them were too strong. RPBE's error is mostly that of NH₃ and two alkanes, which it binds too weakly or not at all. In rev-vdW-DF2, 7 differences between them of over 0.2 eV (0.61 on average) were 25% off, and 100% had the right sign. So rev-vdW-DF2 missed our pass mark (0.2 eV and 25%, with differences under 50% off and 85% right in sign). Trends between faces are barely tested. No measured case had a halogen, a precursor or a large ligand, or was on Mo or a compound.", "No measured case had B, Si, P, a bare cluster or a C–C scission, and the error in an energy of formation grows with each atom.", "A random 75 early fragments were searched again, about three times as hard and from another seed. In rev-vdW-DF2 that found a state over 0.1 eV lower (3% of a mean formation energy) in 6 of them, by at most 0.8 eV. The larger ones among them had had about 50 to 65 starts on PET-MAD, where later ones have 112."], "first_starts_that_became_something_else_on_PET-MAD": {"ring-C6*": 1}, "formation_energy_eV": {"reaction": "6 CH4(g) → chain-C6* + 12 H2(g)", "rev-vdW-DF2": 7.69, "r²SCAN+rVV10": 8.43, "optB88-vdW": 8.05, "RPBE": 9.87, "range": "2.18 eV, 26% of their mean size (0.74 eV without RPBE)", "signs": "agree"}, "formation_energy_per_atom_eV": {"rev-vdW-DF2": 1.28, "r²SCAN+rVV10": 1.41, "optB88-vdW": 1.34, "RPBE": 1.65}, "in_rev-vdW-DF2": {"bonded": "C to 4 Ru (×2); C to 2 Ru (×4)", "bonds_to_the_slab_Å": {"C1–Ru(s)": [2.02, 2.1, 2.36, 2.4], "C2–Ru(s)": [2.1, 2.21], "C3–Ru(s)": [2.1, 2.21], "C4–Ru(s)": [2.1, 2.21], "C5–Ru(s)": [2.1, 2.21], "C6–Ru(s)": [2.02, 2.1, 2.36, 2.4]}, "own_bonds_Å": {"C1–C2": 1.39, "C2–C3": 1.41, "C3–C4": 1.39, "C4–C5": 1.41, "C5–C6": 1.39}, "bader_charge_e": -1.85, "bader_charges_e": {"C1": -0.43, "C2": -0.26, "C3": -0.23, "C4": -0.23, "C5": -0.26, "C6": -0.43}, "work_function_eV": {"clean": 4.87, "with_it": 4.98}, "d_band_centre_of_the_bonded_atoms_when_clean_eV": -1.44, "largest_move_of_a_slab_atom_Å": 0.25, "wavenumbers_cm-1": "204 266 331 334 354 386 406 410 465 486 500 529 630 796 1005 1271 1375 1459", "poses_and_their_eV_above_it_on_the_structures_mesh": [["C to 4 Ru (×2); C to 2 Ru (×4)", 0.0], ["C to 2 Ru (×5); C to 4 Ru", 0.04], ["C to 4 Ru; C to 2 Ru (×4); C to 3 Ru", 0.05], ["C to 3 Ru; C to 2 Ru (×4); C to 4 Ru", 0.2], ["C to 4 Ru (×2); C to 2 Ru (×4)", 0.23]], "structure_Å": "C1 0.00 0.00 0.22; C2 -0.08 -1.31 0.68; C3 -0.98 -2.38 0.55; C4 -0.83 -3.77 0.55; C5 0.28 -4.62 0.68; C6 0.64 -5.88 0.22; Ru(s) -0.79 1.04 -1.43; Ru(s) -0.49 -1.64 -1.47; Ru(s) 1.50 1.30 -0.11; Ru(s) 1.85 -1.42 -0.13; Ru(s) -2.57 -3.25 -0.52; Ru(s) -0.19 -4.39 -1.47; Ru(s) 2.14 -4.10 -0.13; Ru(s) 0.09 -7.07 -1.43; Ru(s) 2.38 -6.83 -0.11"}, "run_times": ["a search for a fragment's poses with the learned potential PET-MAD (86 atoms): 782 s on 16 vCPUs (Intel Xeon).", "relaxations with a learned potential, and not DFT (86 atoms): 15 s on one shared H100.", "rev-vdW-DF2 relaxation of a slab, 6 runs (80 to 86 atoms): 45 to 482 s each on 16 vCPUs (AMD EPYC, Intel Xeon).", "rev-vdW-DF2 single point on a slab, with a search for lower electronic states, 4 runs (80 to 86 atoms): 34 to 730 s each on 16 vCPUs (AMD EPYC, Intel Xeon).", "r²SCAN+rVV10 single point on a slab, with a search for lower electronic states, 2 runs (80 to 86 atoms): 133 to 578 s each on 16 vCPUs (AMD EPYC, Intel Xeon).", "optB88-vdW single point on a slab, with a search for lower electronic states, 2 runs (80 to 86 atoms): 45 to 64 s each on 16 vCPUs (AMD EPYC).", "RPBE single point on a slab, with a search for lower electronic states, 2 runs (80 to 86 atoms): 31 to 92 s each on 16 vCPUs (AMD EPYC, Intel Xeon).", "rev-vdW-DF2 force constants of an adsorbate by finite differences in the DFT code (86 atoms): 1,355 s on 16 vCPUs (AMD EPYC)."]}